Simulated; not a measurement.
{"formula": "Mg2FeWO6", "space_group": "P1", "property": "altermagnetism and spin splitting", "method": {"name": "r²SCAN+U (U = 2.5 eV on Fe and 3 eV on W)", "program": "dft", "known_error": "Its classing of a given order agreed with a second analysis for all 137 antiferromagnets in our tests, so it is as sure as the calculated order and structure."}, "notes": ["These values belong to the calculated collinear order, which may well not be the real one, and another order would have others.", "The values leave out spin–orbit coupling.", "The remaining notes are on the crystal's structure and ground state.", "In our tests on oxides, the gap in r²SCAN with a U missed measured ones by 0.5 eV on average, and was about as often too wide as too narrow.", "r²SCAN+U can choose the wrong magnetic order, or give one to a crystal that really has none."], "caution": "The crystal's structure or ground state is in some doubt; see the notes after the results.", "structure": {"cell": {"a": 5.147, "b": 5.157, "c": 5.49, "alpha": 117.08, "beta": 91.11, "gamma": 119.55}, "sites": [["Mg", "1a", 0, 0, 0], ["Mg", "1a", 0.5005, 0.9989, 0.4988], ["Fe", "1a", 0.2173, 0.4319, 0.6424], ["W", "1a", 0.7028, 0.4068, 0.1113], ["O", "1a", 0.0721, 0.8627, 0.302], ["O", "1a", 0.3221, 0.9389, 0.8347], ["O", "1a", 0.4413, 0.5152, 0.3039], ["O", "1a", 0.6076, 0.5124, 0.8243], ["O", "1a", 0.8052, 0.2397, 0.313], ["O", "1a", 0.8954, 0.2208, 0.8297]], "relaxed_in": "r²SCAN+U (U = 2.5 eV on Fe and 3 eV on W)", "starting_structure": "a calculated one from the Alexandria database"}, "values": {"is_altermagnet": false, "largest_spin_moment_within_a_sphere_μB": 3.36}, "ground_state": {"method": "r²SCAN+U", "program": "dft", "energy_above_hull_meV_per_atom": 30, "magnetic_order": "antiferromagnetic"}, "notes_on_the_results": {"notes": ["In the calculated order, spins are parallel out to 5.19 Å, and opposed in all of the Fe–Fe pairs at 5.49 Å and in all at 5.56 Å. The real crystal's pattern can be another.", "It isn't an altermagnet, since a translation takes one spin's atoms to the other's, which makes the two spins' bands the same at every k-point. None of the orders that were searched is one.", "The remaining notes are on the crystal's structure and ground state.", "The lowest calculated mixture of competing phases rests on the fitted energy of Fe, with which that metal's compounds are usually off by 0.1 eV for each of its atoms, and seldom by over 0.3. Alloys and other metal-rich compounds of Fe are left out in r²SCAN+U, and one of them might lower the mixture."]}}